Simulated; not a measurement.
{"film": "amorphous InGaZnO₄ of low density (4.75 g/cm³)", "defect": "an oxygen vacancy", "method": "Plane-wave PAW DFT in VASP 6.6.1, with the potentials In_d, Ga_d_GW, Zn, O and H, at 450 eV, in a periodic amorphous cell of about 72 metal atoms, made self-consistent at the one k-point (¼, ¼, ¼). Each run begins with a rough one in PBEsol, which in a charged cell gives a BRMIX warning, as it starts from neutral atoms. Every run is a single point at a structure that r²SCAN relaxed in our DFT code, in a cell that a learned potential had quenched. A defect's structure is a minimum from a search about one site. It needn't be the lowest there, nor its charge the stable one. The cell has one defect for about 100 O, and a uniform background cancels any charge. Its O are matched to the perfect film's by the least movement, which also names any vacant site, and a distance from the defect is from the nearest of that site and its H. r²SCAN and LAK are meta-GGAs, and HSE06 is a screened hybrid. A quadrupole coupling, as NMR sees it, is C_Q = eQV_zz/h, where V_zz is the largest principal value in size of the electric field gradient at the nucleus, with the atoms at rest and no spin. η is that tensor's asymmetry, from 0 to 1, and near 1 the sign of C_Q means little. Q is 2.85783 for ²H, −25.58 for ¹⁷O, 772 for ¹¹⁵In, 107 for ⁷¹Ga and 122 for ⁶⁷Zn, in mb (Pyykkö, Mol. Phys. 116, 1328, 2018), the last good to 8%. The cores are frozen, so their polarisation is left out. The atoms described are any H, any hydroxyl's O, the nearest metal to any H on metal and, where electrons are trapped, the nearby metal or pair of metals whose spheres gain most s electrons in r²SCAN. Beside an H, those must also match the metals that hold the electrons in our DFT code. If that leaves no O or no metal, the most changed one is added, which is that within 4 Å whose 1s level the defect moves most, up or down. In, Ga and Zn count as bonded to O within 2.65, 2.35 and 2.5 Å, and to H within 2.45, 2.2 and 2.25, and H to O within 1.3.", "film's_making": "The film is modelled by 8 cubic, periodic and stoichiometric cells of 168 atoms, with no surface and no hydrogen of their own. A learned potential cooled each from a melt, at 10 K/ps from 1,900 to 700 K, in a swollen box that it then released, which left it less dense, with wider voids. r²SCAN relaxed the cells to zero pressure, though a cube keeps a shear stress of about 1 GPa, and aged them: it put a vacancy (neutral, and +2) or a proton at each O, or a hydride beside each metal atom, relaxed, undid that and relaxed again, and kept any form that was over 0.04 eV lower with no O–O or metal–metal bond. A wider search can still find lower ones. A sputtered or ALD film isn't made so, and its structure may differ.", "known_errors": "Against PySCF's r²SCAN with all electrons in 11 small molecules, the gradients at In, Ga and Zn were on average 10 to 12% too small with the usual potentials, and 2 to 4% with semicore ones, which free the next s and p shells. With either they were about 4% too small at O, and 3% too large at H. In four cells of amorphous InGaZnO₄, semicore potentials raised In's by 10%, Ga's by 9% and Zn's by 4%. No value here is corrected for that. In five defects' cells with the usual potentials, a cutoff of 600 eV or four k-points moved an element's in r²SCAN by under 1% on average. No larger cell was tried, and no second code has repeated a film.", "lab_check": "Against seven measured couplings of Zn, Ga and O in crystalline oxides and hydroxides, r²SCAN's median miss was 20%, which misses our bar of 15%, LAK's 20% and HSE06's 18%. r²SCAN's were 20 to 26% too small at three Ga, 43% at the one Zn, and up to 17% too large at three O. With semicore potentials, which we tried afterwards, its median miss was 18%. We found none at In or H, or in a film.", "series": "Quadrupole couplings: oxygen vacancies in amorphous InGaZnO₄ of low density (4.75 g/cm³)", "cell": {"name": "cell 3, site 135", "atoms_with_no_defect": "In24 Ga24 Zn24 O96", "side_Å": 13.65, "film's_density_g/cm³": 4.75}, "charge": "0", "metals_about_the_vacant_site_in_the_perfect_film": "In2Ga", "atoms_within_4_Å_of_the_defect_or_described_below,_by_their_numbers_in_this_cell,_xyz_in_Å": "the vacant site: 0.00 0.00 0.00; In 0: -0.02 -1.34 -1.09; Ga 45: 0.30 -0.38 1.67; In 16: 1.09 1.43 -0.31; O 117: 2.14 -0.15 1.83; O 137: -0.70 0.80 2.64; O 82: 0.35 1.70 -2.28; O 128: 1.05 -2.88 -0.12; O 146: -0.26 -1.98 2.34; O 159: 0.48 2.94 0.89; O 152: -1.58 -2.70 -0.75; O 122: 3.09 1.20 -0.55; O 103: 0.22 -1.34 -3.11; Zn 56: -0.70 -3.24 0.84; In 5: 3.69 -0.67 0.41; In 19: -1.01 2.84 2.46; O 124: 3.32 -1.36 -1.54", "nuclei": [{"nucleus": "¹⁷O of atom 137", "is": "the most changed O within 4 Å", "neighbours_(and_how_many_O_each_metal_has)": "Ga at 1.82 Å (3 O), Zn at 1.94 Å (4 O), In at 2.07 Å (5 O)", "from_the_defect_Å": 2.84, "in_the_perfect_film": "Ga at 1.82 Å (4 O), Zn at 1.92 Å (4 O), In at 2.05 Å (5 O)", "moved_from_there_Å": 0.2, "in_the_perfect_film_in_r²SCAN": {"C_Q_MHz": 4.95, "η": 0.63}, "C_Q_MHz": {"r²SCAN": 4.78, "LAK": 4.24, "HSE06": 5.07}, "η": {"r²SCAN": 0.81, "LAK": 0.85, "HSE06": 0.8}}, {"nucleus": "¹¹⁵In of atom 0", "is": "a metal with a share of the trapped electrons", "neighbours": "O at 2.04, 2.10 and 2.10 Å; nearest metal Zn at 2.79 Å", "from_the_defect_Å": 1.73, "in_the_perfect_film": "O at 2.00, 2.06, 2.07 and 2.08 Å; nearest metal Zn at 2.79 Å", "moved_from_there_Å": 0.33, "s_electrons_gained_in_r²SCAN": 0.07, "in_the_perfect_film_in_r²SCAN": {"C_Q_MHz": -233, "η": 0.98}, "C_Q_MHz": {"r²SCAN": 229, "LAK": 230, "HSE06": 245}, "η": {"r²SCAN": 0.35, "LAK": 0.32, "HSE06": 0.33}}, {"nucleus": "¹¹⁵In of atom 16", "is": "a metal with a share of the trapped electrons", "neighbours": "O at 2.02, 2.03 and 2.12 Å; nearest metal Ga at 2.80 Å", "from_the_defect_Å": 1.83, "in_the_perfect_film": "O at 2.02, 2.02, 2.10 and 2.12 Å; nearest metal Ga at 3.06 Å", "moved_from_there_Å": 0.28, "s_electrons_gained_in_r²SCAN": 0.05, "in_the_perfect_film_in_r²SCAN": {"C_Q_MHz": 266, "η": 0.93}, "C_Q_MHz": {"r²SCAN": -245, "LAK": -236, "HSE06": -259}, "η": {"r²SCAN": 0.75, "LAK": 0.76, "HSE06": 0.75}}], "other_atoms_within_4_Å": {"columns": "the atom (and its neighbours), its distance from the defect in Å, C_Q in MHz in the perfect film in r²SCAN, the same here in r²SCAN, LAK and HSE06, and η here in r²SCAN", "rows": ["Ga 45 (3 O, was 4 O) 1.74 9.6 21.4 20.6 22.3 0.12", "O 117 (InGaZn) 2.82 4.91 5.17 4.79 5.36 0.57", "O 82 (In2Ga) 2.86 5.71 5.34 4.87 5.62 0.13", "O 128 (InGaZn) 3.06 4.74 -4.81 -4.49 -5.07 0.97", "O 146 (Ga2Zn) 3.08 4.92 5.08 4.74 5.24 0.56", "O 159 (In2Zn) 3.11 -4.19 4.35 3.90 4.55 0.90", "O 152 (InZn2) 3.22 3.98 4.31 4.17 4.31 0.38", "O 122 (In2Zn) 3.36 -3.24 3.18 2.94 3.29 0.89", "O 103 (In2Zn) 3.39 5.40 5.40 4.91 5.66 0.21", "Zn 56 (4 O) 3.42 -24.8 -26.8 -26.9 -28.3 0.41", "In 5 (5 O) 3.77 -39 -43 -42 -45 0.45", "In 19 (5 O) 3.89 -175 -140 -138 -148 0.88", "O 124 (In2Zn) 3.90 -3.10 -3.33 -3.09 -3.56 0.92"]}, "run_times": ["r²SCAN ground state, with core levels and field gradients, in VASP, 2 runs (167 to 168 atoms): 891 to 928 s each on 16 vCPUs (AMD EPYC, Intel Xeon).", "LAK ground state, with core levels and field gradients, in VASP (167 atoms): 1,191 s on 16 vCPUs (AMD EPYC).", "HSE06 ground state, with core levels and field gradients, in VASP (167 atoms): 3,793 s on 16 vCPUs (AMD EPYC)."]}